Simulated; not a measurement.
{"material": "amorphous Ge₄₉S₅₁", "family": "infrared chalcogenide glasses", "design": {"base": "Ge", "second": "S", "second_percent": 51, "third": null, "third_percent": 0, "fourth": null, "fourth_percent": 0}, "nominal_atomic_percent": {"Ge": 49.0, "S": 51.0}, "method": "One cell of this glass, which learned potentials quenched from the melt and DFT then relaxed. One cell's values scatter about the glass's. The melts were cooled under a load, which was chosen to bring six trial glasses near their measured densities. So fast a quench leaves more disorder than a real glass has, and the composition may really crystallise or unmix. VASP then calculated the cells in r²SCAN+rVV10 at one k-point, without spin. A cell counts as relaxed if no force is over 0.15 eV/Å. A learned potential proposes how the ions follow a strain or a field, and directions in which it slides are pinned. That can leave one cell's modulus a fifth too high. The moduli are Voigt's averages, an upper bound. Neighbours are counted within 0.4 Å of the sum of their covalent radii but not across four-membered rings, and their means are over the atoms. The mean bond length averages each kind of bond's median. The formation energy is from the elements' crystals and molecules, whose runs had their own cutoff and k-meshes, with no correction. The electrons' responses are plain r²SCAN's. The spectrum is of independent electrons on a finer mesh, with the empty bands raised by HSE06's shift. Tauc's line is fitted where α is 100,000 to 400,000 per cm. The index is at 1550 nm, from that spectrum alone. The index leaves out the defects' absorption, below the Tauc gap or under 0.25 eV in r²SCAN. A nearly gapless cell's index can be a fifth from the others'.", "check_against_measurements": {"summary": "Against measurements on chalcogenide films and glasses, this method's mean error, and its root-mean-square error in a change, were: density 3% low and 4% (32 cases, and 1 with no value); Young's modulus 14% low and 20% (32 cases); index 7% high and 11% (18 cases); dielectric constant κ 4% high and 24% (8 cases, and 2 with no value); Tauc gap 22% low and 29% (27 cases). Over amorphous materials of all sorts, they were 1% high and 2% for 50 bond lengths, and 1% high and 13% for 53 coordination numbers. Between like materials the Tauc gap did no better than predicting no change. There were too few cases to judge dielectric constant κ. No formation energy or thermal conductivity was compared.", "properties": {"density": {"bar": "met", "least_change_taken_as_resolved": "10%"}, "Young's modulus": {"bar": "missed, with an error in a change of 20%, against a bar of 13% and 44% for predicting no change", "least_change_taken_as_resolved": "22%"}, "refractive index": {"bar": "missed, with an error in a change of 11%, against a bar of 3.5% and 22% for predicting no change", "least_change_taken_as_resolved": "13%"}, "mean bond length": {"bar": "missed, with an error in a change of 2.7% among films, against a bar of 2% and 22% for predicting no change", "least_change_taken_as_resolved": "4%"}, "mean coordination number": {"bar": "missed, with an error in a change of 13% (15% among films), against a bar of 10% and 69% for predicting no change", "least_change_taken_as_resolved": "17%"}}, "failed": {"Tauc gap, between like materials": "an error in a change of 29%, against a bar of 9% and 24% for predicting no change"}}, "atoms_in_the_cell": {"Ge": 49, "S": 51}, "density_g_per_cm3": 3.679, "youngs_modulus_gpa": 40.355, "mean_coordination": 2.94, "mean_bond_length_angstrom": 2.341, "formation_energy_ev_per_atom": -0.171, "bulk_modulus_gpa": 25.199, "shear_modulus_gpa": 16.363, "failures": [], "structure_from_the_learned_potential": {"cubic_cell_side_angstrom": 13.34, "positions_angstrom": {"Ge": [[2.086, 8.27, 4.629], [7.344, 6.325, 2.633], [1.396, 4.805, 10.95], [1.27, 0.354, 11.0], [6.068, 3.232, 8.06], [0.624, 1.033, 8.699], [2.564, 10.256, 10.01], [11.014, 12.459, 7.116], [4.26, 0.01, 9.493], [8.116, 12.414, 5.048], [7.466, 2.826, 10.301], [5.643, 1.939, 0.308], [2.534, 5.482, 1.099], [4.502, 7.254, 11.461], [1.801, 8.013, 8.968], [6.885, 11.371, 7.995], [8.295, 3.89, 5.335], [9.954, 8.352, 12.373], [4.875, 9.675, 10.904], [11.554, 2.296, 5.081], [7.077, 4.913, 0.612], [1.867, 4.458, 4.732], [11.913, 11.536, 11.246], [0.74, 0.219, 3.135], [12.626, 6.446, 5.287], [9.302, 0.166, 2.265], [4.4, 5.385, 8.199], [3.868, 1.878, 2.097], [2.199, 2.753, 7.485], [10.864, 9.437, 10.302], [4.124, 0.098, 3.93], [11.957, 6.085, 8.826], [10.971, 9.796, 0.835], [9.984, 6.371, 7.351], [10.425, 9.533, 3.315], [9.076, 1.422, 11.701], [0.984, 10.08, 1.615], [6.775, 9.823, 12.715], [0.529, 2.828, 0.669], [8.219, 13.03, 13.27], [6.786, 9.634, 2.124], [1.025, 11.34, 11.556], [10.932, 0.482, 10.337], [4.697, 10.644, 4.975], [12.091, 4.195, 10.743], [6.117, 7.768, 7.064], [9.129, 4.823, 12.56], [9.136, 10.04, 8.529], [4.885, 6.116, 0.355]], "S": [[2.067, 0.477, 4.888], [13.267, 5.336, 7.136], [5.945, 13.134, 13.294], [11.375, 11.889, 0.067], [2.229, 11.106, 0.111], [8.38, 7.812, 8.071], [12.943, 8.704, 0.566], [7.789, 7.891, 11.99], [13.33, 8.553, 5.289], [2.458, 8.627, 2.465], [2.474, 3.798, 12.742], [10.579, 0.059, 5.161], [6.81, 2.37, 6.059], [3.414, 0.9, 11.339], [4.184, 11.429, 2.91], [13.135, 1.599, 12.182], [4.316, 1.585, 7.84], [9.085, 4.319, 7.38], [3.123, 6.409, 5.139], [5.415, 7.479, 2.174], [0.008, 5.319, 3.551], [1.971, 0.887, 1.267], [6.47, 9.321, 5.182], [7.068, 2.956, 1.693], [5.559, 9.517, 8.668], [3.449, 3.99, 2.789], [8.843, 11.239, 3.014], [7.038, 5.69, 4.762], [5.228, 12.661, 5.799], [10.505, 10.326, 6.723], [8.755, 4.729, 10.377], [6.308, 12.679, 9.891], [12.675, 8.276, 9.233], [5.665, 6.064, 9.982], [2.161, 7.039, 11.209], [2.873, 9.888, 5.967], [5.743, 3.26, 11.794], [13.164, 12.455, 7.712], [10.839, 6.266, 12.78], [12.432, 1.64, 2.923], [10.094, 2.864, 13.106], [11.991, 2.205, 9.075], [2.873, 3.883, 9.484], [2.912, 11.91, 8.477], [0.008, 11.411, 3.147], [10.426, 6.746, 5.2], [7.345, 0.531, 3.46], [9.55, 13.155, 8.642], [8.409, 11.175, 11.955], [9.769, 3.266, 3.837], [8.669, 8.126, 2.207]]}}, "structure_relaxed_by_dft": {"cubic_cell_side_angstrom": 13.284, "positions_angstrom": {"Ge": [[2.067, 8.247, 4.629], [7.343, 6.311, 2.621], [1.377, 4.753, 10.927], [1.254, 0.426, 10.913], [6.085, 3.235, 7.972], [0.617, 0.97, 8.59], [2.538, 10.245, 9.989], [10.952, 12.327, 7.02], [4.258, 0.052, 9.452], [8.129, 12.393, 4.977], [7.46, 2.778, 10.224], [5.692, 1.896, 0.325], [2.603, 5.429, 1.157], [4.411, 7.246, 11.428], [1.688, 8.03, 8.928], [6.815, 11.339, 7.978], [8.266, 3.877, 5.301], [9.9, 8.311, 12.342], [4.814, 9.661, 10.92], [11.54, 2.32, 5.034], [7.066, 4.91, 0.561], [1.781, 4.432, 4.717], [11.835, 11.475, 11.208], [0.713, 0.24, 3.106], [12.534, 6.433, 5.275], [9.312, 0.221, 2.208], [4.387, 5.322, 8.126], [3.895, 1.862, 2.079], [2.155, 2.713, 7.364], [10.778, 9.408, 10.246], [4.07, 0.092, 3.914], [11.909, 6.05, 8.924], [10.969, 9.747, 0.829], [9.944, 6.339, 7.371], [10.514, 9.537, 3.339], [9.019, 1.376, 11.619], [1.012, 10.047, 1.586], [6.732, 9.784, 12.737], [0.6, 2.936, 0.727], [8.245, 12.923, 13.205], [6.859, 9.677, 2.257], [1.003, 11.375, 11.499], [10.813, 0.385, 10.228], [4.674, 10.605, 4.952], [12.08, 3.783, 10.908], [6.016, 7.725, 7.076], [9.105, 4.808, 12.47], [9.041, 9.963, 8.455], [4.887, 6.124, 0.363]], "S": [[2.001, 0.441, 4.899], [13.162, 5.306, 7.122], [5.946, 13.026, 13.272], [11.325, 11.894, 0.084], [2.255, 11.11, 0.092], [8.281, 7.74, 8.067], [12.959, 8.693, 0.454], [7.728, 7.837, 11.989], [13.269, 8.542, 5.308], [2.454, 8.574, 2.457], [2.548, 3.763, 12.729], [10.634, 0.014, 5.057], [6.798, 2.312, 5.992], [3.408, 0.922, 11.309], [4.141, 11.367, 2.887], [13.07, 1.683, 12.138], [4.313, 1.586, 7.774], [9.076, 4.243, 7.347], [3.087, 6.376, 5.144], [5.416, 7.47, 2.189], [13.246, 5.352, 3.494], [1.944, 0.918, 1.253], [6.455, 9.298, 5.196], [7.086, 2.969, 1.704], [5.509, 9.481, 8.667], [3.499, 3.935, 2.869], [8.934, 11.211, 2.975], [6.983, 5.655, 4.75], [5.181, 12.629, 5.774], [10.392, 10.202, 6.609], [8.694, 4.728, 10.303], [6.287, 12.646, 9.899], [12.568, 8.371, 9.049], [5.588, 6.053, 9.943], [2.078, 6.998, 11.195], [2.86, 9.855, 5.973], [5.745, 3.239, 11.779], [13.061, 12.264, 7.749], [10.799, 6.243, 12.797], [12.368, 1.678, 2.857], [10.104, 2.843, 13.008], [11.915, 2.13, 9.033], [2.8, 3.912, 9.372], [2.913, 11.898, 8.426], [13.273, 11.361, 3.113], [10.337, 6.781, 5.207], [7.314, 0.495, 3.362], [9.462, 13.121, 8.486], [8.36, 11.082, 11.834], [9.752, 3.299, 3.789], [8.688, 8.119, 2.311]]}}, "run_times": ["melt and quench on a learned NEP in LAMMPS, and an anneal on PET-MAD-S 1.6, 6 runs (100 atoms): 829 to 928 s each on 4 vCPUs (Intel Xeon).", "r²SCAN+rVV10 relaxation in VASP, 6 runs (100 atoms): 353 to 1,541 s each on 16 vCPUs (AMD EPYC, Intel Xeon).", "r²SCAN response to a field in VASP, 4 runs (100 atoms): 1,248 to 2,606 s each on 16 vCPUs (AMD EPYC, Intel Xeon).", "r²SCAN+rVV10 force constants in VASP, 4 runs (100 atoms): 432 to 709 s each on 16 vCPUs (AMD EPYC, Intel Xeon).", "r²SCAN+rVV10 elastic constants in VASP, 6 runs (100 atoms): 592 to 1,098 s each on 16 vCPUs (AMD EPYC, Intel Xeon).", "HSE06 levels in VASP, 4 runs (100 atoms): 120 to 210 s each on 16 vCPUs (AMD EPYC, Intel Xeon).", "r²SCAN optical spectrum in VASP, 4 runs (100 atoms): 342 to 619 s each on 16 vCPUs (AMD EPYC, Intel Xeon)."]}